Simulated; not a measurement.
{"formula": "Y5Ag3", "space_group": "P4/mmm", "property": "Bader charges", "method": {"name": "r²SCAN, with Bader's analysis of the density", "program": "our DFT code", "known_error": "In our tests on over 100 crystals, our DFT code's and VASP's mean charges of an element differed by 0.01 e in the median, and by about 0.3 e at most, in perchlorates, where our DFT code's match a calculation with all the electrons."}, "notes": ["Sites are numbered by element in the order of the structure's list, and are given only where an element's atoms differ by 0.05 e or more.", "A Bader charge is not an oxidation state: in a salt it's usually smaller, and in an alloy it also counts how the atoms share the space.", "Our own script averages the atoms' charges, and gives any maximum of the density on a bond between two like atoms of a non-metal or metalloid to those atoms.", "Electrons between the atoms, as in an electride, count as an atom's unless the density has a maximum there.", "The remaining notes are on the crystal's structure and ground state.", "r²SCAN can give a metal moments that are too large, or that the real one lacks, and can choose the wrong order."], "caution": "The crystal's structure or ground state is in some doubt; see the notes after the results.", "structure": {"cell": {"a": 3.631, "c": 15.963}, "sites": [["Y", "1a", 0, 0, 0], ["Y", "2g", 0, 0, 0.2265], ["Y", "2h", 0.5, 0.5, 0.3865], ["Ag", "1b", 0, 0, 0.5], ["Ag", "2h", 0.5, 0.5, 0.1156]], "relaxed_in": "r²SCAN", "starting_structure": "a calculated one from the Alexandria database"}, "values": {"mean_charges_e": {"Y": 1.12, "Ag": -1.73}, "charges_of_unlike_sites_e": {"Y1": 1.6, "Y2": 1.02, "Y3": 0.98, "Ag1": -1.77, "Ag2": -1.71}, "mean_basin_volumes_Å3": {"Y": 21.9, "Ag": 32.3}, "electrons_outside_the_atoms_per_formula_unit": 0.42}, "ground_state": {"method": "r²SCAN", "program": "our DFT code", "energy_above_hull_meV_per_atom": 20, "magnetic_order": "antiferromagnetic", "kind_of_order_is_decided_in_this_method": false}, "notes_on_the_results": {"notes": ["The density has maxima away from the nuclei, whose 0.42 electrons per formula unit belong to no atom.", "The remaining notes are on the crystal's structure and ground state.", "The magnetic order is undecided, since the lowest states are too close to rank with confidence."]}, "run_times": {"this_property": ["Our DFT code, r²SCAN single point with Bader charges (16 atoms, 196 k-points, spin-polarised): 45 s on 16 vCPUs (AMD EPYC)."]}}